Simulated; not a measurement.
{"material": "amorphous Si₆₆Zr₁₉La₁₅ oxynitride with 35% N", "nominal_atomic_percent": {"La": 5.69, "N": 21.73, "O": 40.36, "Si": 25.02, "Zr": 7.2}, "how_its_cells_were_made": "The learned potential PET-MAD-S 1.6 cooled 6 melts of about 100 atoms (starting temperature 3500 to 4100 K) at 77 to 91 K/ps, with its pressure corrected to DFT's, to 45% of their starting temperature, and then to 300 K in a few ps. VASP, in r²SCAN+rVV10 without spin, then relaxed each glass's atoms and volume at 0 K. Springs kept the hot anions from pairing. So fast a quench leaves more disorder than a real glass has, and the composition may really crystallise or unmix.", "cell": "Number 4 of 6. One cell's values scatter about the glass's.", "atoms_in_the_cell": {"La": 6, "N": 22, "O": 42, "Si": 25, "Zr": 8}, "structure": {"method": "A learned potential's quench, last relaxed in r²SCAN+rVV10 by our DFT code.", "cubic_cell_side_angstrom": 11.1, "positions_angstrom": {"La": [[0.89, 10.24, 9.09], [8.56, 1.85, 8.73], [6.91, 3.93, 5.32], [2.91, 5.11, 10.27], [4.77, 5.51, 2.72], [0.46, 10.72, 2.9]], "N": [[1.23, 8.27, 2.91], [10.68, 5.56, 5.89], [1.84, 1.8, 8.38], [7.24, 7.04, 10.17], [10.04, 5.85, 8.52], [7.38, 10.12, 3.22], [8.9, 5.46, 0.85], [8.78, 8.24, 8.01], [6.43, 10.63, 5.44], [3.66, 1.08, 0.71], [0.39, 5.16, 10.8], [5.24, 0.86, 3.01], [10.12, 11.04, 7.47], [3.15, 3.48, 6.69], [6.1, 1.9, 7.12], [7.6, 7.78, 1.8], [9.05, 9.63, 5.69], [9.77, 7.75, 10.79], [7.42, 1.8, 3.83], [0.65, 7.84, 5.76], [7.38, 7.81, 4.78], [2.51, 9.32, 7.4]], "O": [[1.15, 4.45, 8.3], [2.33, 5.43, 4.59], [5.39, 5.65, 9.05], [9.7, 0.04, 10.12], [10.69, 2.95, 9.48], [4.54, 2.72, 9.74], [6.36, 4.86, 0.48], [7.65, 5.98, 6.72], [0.31, 7.99, 8.76], [7.44, 10.68, 7.89], [9.01, 3.39, 6.99], [1.75, 9.33, 0.11], [4.01, 9.19, 9.63], [2.85, 6.1, 7.1], [3.94, 7.79, 2.54], [5.4, 9.83, 1.27], [10.12, 0.83, 4.53], [3.96, 3.9, 0.9], [0.4, 2.99, 6.22], [7.85, 10.18, 0.54], [10.46, 3.5, 1.78], [4.84, 5.22, 5.37], [9.47, 3.7, 4.5], [6.0, 2.15, 0.9], [10.44, 9.62, 1.23], [0.8, 10.43, 5.45], [2.99, 9.08, 4.79], [9.59, 0.78, 1.68], [7.79, 3.25, 1.97], [4.72, 10.92, 7.69], [1.0, 0.85, 10.82], [8.13, 3.31, 10.36], [2.3, 6.97, 0.28], [3.11, 10.16, 2.36], [4.71, 6.72, 0.23], [5.31, 8.37, 7.51], [5.45, 3.49, 3.32], [0.21, 6.02, 2.08], [1.45, 1.55, 2.3], [1.9, 2.95, 10.95], [7.08, 5.58, 3.41], [9.49, 6.84, 3.83]], "Si": [[10.86, 4.66, 9.35], [7.87, 6.97, 3.37], [1.6, 3.11, 7.29], [4.09, 9.34, 8.0], [7.85, 4.15, 0.59], [1.01, 2.16, 9.8], [8.84, 9.87, 7.45], [9.41, 10.71, 0.54], [2.83, 8.71, 3.22], [4.4, 0.01, 1.88], [9.87, 7.42, 9.15], [10.15, 3.92, 5.96], [10.55, 4.95, 1.09], [5.95, 6.04, 10.54], [4.57, 2.52, 0.28], [6.21, 0.22, 6.96], [6.31, 2.36, 2.55], [2.04, 1.6, 0.85], [10.32, 10.9, 5.78], [7.56, 9.44, 4.78], [8.38, 7.06, 0.36], [3.34, 5.07, 5.9], [1.78, 9.13, 5.9], [6.55, 0.36, 3.94], [7.04, 9.43, 1.72]], "Zr": [[0.55, 6.45, 4.08], [4.24, 2.08, 7.89], [9.37, 2.3, 3.03], [3.61, 8.52, 0.36], [0.89, 6.55, 7.33], [6.68, 7.04, 8.09], [9.13, 7.18, 5.96], [0.51, 7.82, 0.85]]}}, "density": {"method": "The volume that VASP's r²SCAN+rVV10 gave after the learned potential's quench.", "known_error": "It was 4% from the measured density (root mean square) in 45 oxide glasses and dense films.", "g_per_cm3": 3.94}, "thermal_conductivity": {"method": "Calculated by the harmonic theory of Allen and Feldman, in r²SCAN+rVV10 without spin, by our plane-wave PAW DFT code. That relaxed the cell's atoms again at its volume, to 0.003 eV/Å, and found its force constants by perturbation theory, at 500 eV and Γ. They were interpolated to 4×4×4 wavevectors, with the long-ranged forces of the Born charges. A mode's diffusivity sums its couplings to the others by the heat flux, and we gave that sum's delta function a Gaussian's standard deviation of 1.4 meV, which is four spacings of the lower half of the modes. The modes have Bose–Einstein statistics, and the structure is frozen at every temperature. Anharmonicity, the long free paths of sound waves, any electrons' heat and a film's interfaces are left out.", "known_error": "It usually reads low, and it failed its check on films. For about 55 bulk oxide glasses at room temperature, it gave a median 0.8 of the measured value, and 0.65 to 1.1 for eight in ten. About a quarter of those were measured as diffusivities, which we multiplied by our own heat capacities. For 19 oxide and nitride films the median was 0.8 too, but that range was 0.5 to 1.6, and it predicted the changes between one laboratory's films no better than assuming none. In–Zn and In–Ga–Zn oxides read 0.45 to 0.75, and no oxide of Hf or Zr could be checked. Other temperatures are nearly unchecked, and the cold values can be much lower still, as Si₃N₄'s was at 100 K.", "at_300_k_w_per_m_k": 0.745, "along_x_y_and_z_at_300_k_w_per_m_k": [0.776, 0.737, 0.722], "by_temperature_w_per_m_k": {"100 K": 0.348, "150 K": 0.494, "200 K": 0.602, "250 K": 0.683, "300 K": 0.745, "400 K": 0.83, "500 K": 0.883, "600 K": 0.917}}, "dielectric_response": {"method": "Perturbation theory in r²SCAN+rVV10 by our DFT code, on a shifted 2×2×2 mesh, with the ions' part from the harmonic modes at Γ. One soft mode can dominate that part in a cell.", "known_error": "These weren't themselves checked against measurements. In 356 oxide cells both constants were a median 2% above those of a method in VASP, whose static constant erred by about 25% against measured oxides. That one was 1.6 to 1.8 times too high for five of nine films with much La or Zr, and only 0.4 to 0.6 of the four highest measured constants, those of Nb₂O₅, SrTa₂O₆, LaLuO₃ and a bismuth borate.", "electronic_dielectric_constant": 3.68, "static_dielectric_constant": 10.9, "mean_born_charges_e": {"La": 4.11, "N": -2.41, "O": -2.14, "Si": 3.29, "Zr": 4.52}}, "run_times": ["r²SCAN+rVV10 relaxation, perturbation theory with a field and Allen–Feldman sums in our DFT code (103 atoms): 473 s on 16 vCPUs (AMD EPYC)."]}